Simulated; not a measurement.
{"formula": "Zn3BeS4", "space_group": "P-43m", "property": "Raman spectrum", "method": {"name": "harmonic modes at Γ, from force constants, Born charges and Raman tensors by perturbation theory in r²SCAN, with Placzek's formula for a powder's areas at 532 nm and 300 K, off resonance", "program": "The DFT code, with our own scripts for the modes, their symmetries and their areas", "known_error": "In our tests on 40 insulators, half of 110 measured Raman lines were met within 1.4%, and nine in ten within 7%; the line of largest area was the one that is measured strongest in 8 of 10 crystals (whose spectra we took from memory), and no efficiency was set against a measured one."}, "notes": ["Strongest means of largest area. Widths aren't calculated, and a narrow line may stand taller.", "Only a few kinds of bond are examined in naming a mode's motion, so it may also stretch others.", "Stability away from Γ wasn't calculated.", "The remaining notes are on the crystal's structure and ground state.", "The gap in r²SCAN is typically 20 to 30% too narrow, by our tests."], "caution": "Some of these results are doubtful; see the notes after them.", "values": {"lines_allowed_by_symmetry": 6, "strongest_line_cm-1": 131, "strongest_line_percent_of_area": 44, "strongest_line_efficiency_1e-9_per_cm_per_sr": 110, "total_efficiency_1e-9_per_cm_per_sr": 240, "lines": [{"frequency_cm-1": 131, "symmetry": "T2", "area_percent_of_strongest": 100, "kinetic_energy_and_motion": "Zn 71%, S 23%"}, {"frequency_cm-1": 258, "symmetry": "T2", "area_percent_of_strongest": 20, "kinetic_energy_and_motion": "Zn 53%, S 45%"}, {"frequency_cm-1": 300, "symmetry": "T2", "area_percent_of_strongest": 12, "kinetic_energy_and_motion": "S 83%, Zn 17%"}, {"frequency_cm-1": 329, "symmetry": "A1", "area_percent_of_strongest": 82, "kinetic_energy_and_motion": "S 100%"}, {"frequency_cm-1": 343, "symmetry": "E", "area_percent_of_strongest": 3, "kinetic_energy_and_motion": "S 100%"}, {"frequency_cm-1": 490, "symmetry": "T2", "area_percent_of_strongest": 10, "kinetic_energy_and_motion": "Be 89%; stretches Be–S"}], "optical_modes_by_where_symmetry_allows_them": {"Raman": "A1 + E", "Raman and infrared": "4T2", "neither Raman nor infrared": "2T1"}, "mean_electronic_permittivity": 5.32}, "structure": {"cell": {"a": 5.26}, "sites": [["Zn", "3c", 0, 0.5, 0.5], ["Be", "1a", 0, 0, 0], ["S", "4e", 0.2356, 0.2356, 0.2356]], "relaxed_in": "r²SCAN", "starting_structure": "a calculated one from the Alexandria database"}, "ground_state": {"method": "r²SCAN", "program": "dft", "energy_above_hull_meV_per_atom": 20, "magnetic_order": "none"}, "notes_on_the_results": {"notes": ["The line at 329 cm⁻¹ is 82% as strong as the strongest, so a small error could make them change places.", "Polar modes are given at their transverse frequencies, with only the Raman area that is scattered within about 15 cm⁻¹ of those. Their longitudinal and oblique waves scatter at other frequencies, up to 529 cm⁻¹, and are left out of the lines, the total and the shares."]}, "run_times": {"this_property": ["r²SCAN DFPT Γ-point phonons, permittivity and Born charges with their ground state (8 atoms, 54 k-points, further k-points of its own for the field's response): 73 s on 4 vCPUs (Intel Xeon).", "r²SCAN DFPT Raman tensors and χ⁽²⁾ with their ground state (8 atoms, 3×3×3 k-mesh, 5×5×5 k-mesh for the density and further k-points of its own for the field's response): 24 s on 16 vCPUs (Intel Xeon).", "Together these used 11 vCPU-minutes."]}}